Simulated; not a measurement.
{"series": "infrared bands: on Si(100)-(2×1), with one H on each dimer atom: HfL₄ binds at Si–H and loses L as HL", "what_changes": "the ligand L", "about": "These values are gathered from the members' own records, and the series may have further members that aren't given here. A pair of members is compared in the methods that have both. The methods disagree on it if two put it in opposite orders, each by more than any stated margin, and it's otherwise too close to tell if one is within that margin. Signs are counted likewise. A percentage is null where the mean size is within the margin. Agreement between methods doesn't show that they're right.", "quantities": [{"quantity": "the harmonic wavenumber of the mean C–H stretch of CH₃ on C, after the step, in cm⁻¹", "methods_and_checks": ["Plane-wave PAW DFT on slabs in VASP 6.6.1, with each method's force constants at its own minimum, for the atoms around the named group alone. In the quantity's name, M stands for an added group's central atom, A for one of the face's own atoms other than C, N, O or a chalcogen, and Hal for a halogen. A mean is over r²SCAN+rVV10's modes of that motion, by our code's assignment, whatever their phase or intensity, so neither it nor a highest mode need be where a member's band peaks. The other methods' modes are matched to those. Anharmonicity, which these values lack, lowers a stretch of H by about 4%, or more if it's hydrogen-bonded. Against 31 measured bands of groups on semiconductors, r²SCAN+rVV10's wavenumbers (with anharmonicity for stretches of H, and otherwise harmonic) are a median 0.6% off, or 12 cm⁻¹, with 12 too high. 30 are within 6%, and the worst is 7% off. Of 23 differences of 20 cm⁻¹ or more between like bands, 23 have the right sign, and their median error is 30%. That passed our marks, which were a median of 2.5%, nine in ten within 6%, four signs in five, and differences to 50%."], "members": [{"member": "NEtMe", "r²SCAN+rVV10": 3064.0, "rev-vdW-DF2": 2982.0, "PBEsol": 3004.0}, {"member": "NEt₂", "r²SCAN+rVV10": 3069.0, "rev-vdW-DF2": 2984.0, "PBEsol": 3001.0}], "agreement": {"margin": 10.0, "all methods": {"on_each_member's_sign": {"agree": 2, "disagree": 0}, "on_each_pair's_order": {"agree": 0, "disagree": 0, "too_close_to_tell": 1}}, "rev-vdW-DF2 against r²SCAN+rVV10": {"on_each_member's_sign": {"agree": 2, "disagree": 0}, "on_each_pair's_order": {"agree": 0, "disagree": 0, "too_close_to_tell": 1}, "mean_difference": -83.5, "mean_absolute_difference_as_percent_of_the_mean_size": 2.7, "mean_absolute_difference_in_changes_between_members_as_percent_of_their_mean_size": null}, "PBEsol against r²SCAN+rVV10": {"on_each_member's_sign": {"agree": 2, "disagree": 0}, "on_each_pair's_order": {"agree": 0, "disagree": 0, "too_close_to_tell": 1}, "mean_difference": -64.0, "mean_absolute_difference_as_percent_of_the_mean_size": 2.1, "mean_absolute_difference_in_changes_between_members_as_percent_of_their_mean_size": null}}}, {"quantity": "the harmonic wavenumber of the mean scissor of CH₂ on C and N, after the step, in cm⁻¹", "methods_and_checks": ["Plane-wave PAW DFT on slabs in VASP 6.6.1, with each method's force constants at its own minimum, for the atoms around the named group alone. In the quantity's name, M stands for an added group's central atom, A for one of the face's own atoms other than C, N, O or a chalcogen, and Hal for a halogen. A mean is over r²SCAN+rVV10's modes of that motion, by our code's assignment, whatever their phase or intensity, so neither it nor a highest mode need be where a member's band peaks. The other methods' modes are matched to those. Anharmonicity, which these values lack, lowers a stretch of H by about 4%, or more if it's hydrogen-bonded. Against 31 measured bands of groups on semiconductors, r²SCAN+rVV10's wavenumbers (with anharmonicity for stretches of H, and otherwise harmonic) are a median 0.6% off, or 12 cm⁻¹, with 12 too high. 30 are within 6%, and the worst is 7% off. Of 23 differences of 20 cm⁻¹ or more between like bands, 23 have the right sign, and their median error is 30%. That passed our marks, which were a median of 2.5%, nine in ten within 6%, four signs in five, and differences to 50%."], "members": [{"member": "NEtMe", "r²SCAN+rVV10": 1474.0, "rev-vdW-DF2": 1431.0, "PBEsol": 1408.0}, {"member": "NEt₂", "r²SCAN+rVV10": 1477.0, "rev-vdW-DF2": 1434.0, "PBEsol": 1412.0}], "agreement": {"margin": 10.0, "all methods": {"on_each_member's_sign": {"agree": 2, "disagree": 0}, "on_each_pair's_order": {"agree": 0, "disagree": 0, "too_close_to_tell": 1}}, "rev-vdW-DF2 against r²SCAN+rVV10": {"on_each_member's_sign": {"agree": 2, "disagree": 0}, "on_each_pair's_order": {"agree": 0, "disagree": 0, "too_close_to_tell": 1}, "mean_difference": -43.0, "mean_absolute_difference_as_percent_of_the_mean_size": 2.9, "mean_absolute_difference_in_changes_between_members_as_percent_of_their_mean_size": null}, "PBEsol against r²SCAN+rVV10": {"on_each_member's_sign": {"agree": 2, "disagree": 0}, "on_each_pair's_order": {"agree": 0, "disagree": 0, "too_close_to_tell": 1}, "mean_difference": -65.5, "mean_absolute_difference_as_percent_of_the_mean_size": 4.4, "mean_absolute_difference_in_changes_between_members_as_percent_of_their_mean_size": null}}}, {"quantity": "the harmonic wavenumber of the mean umbrella of CH₃ on C, after the step, in cm⁻¹", "methods_and_checks": ["Plane-wave PAW DFT on slabs in VASP 6.6.1, with each method's force constants at its own minimum, for the atoms around the named group alone. In the quantity's name, M stands for an added group's central atom, A for one of the face's own atoms other than C, N, O or a chalcogen, and Hal for a halogen. A mean is over r²SCAN+rVV10's modes of that motion, by our code's assignment, whatever their phase or intensity, so neither it nor a highest mode need be where a member's band peaks. The other methods' modes are matched to those. Anharmonicity, which these values lack, lowers a stretch of H by about 4%, or more if it's hydrogen-bonded. Against 31 measured bands of groups on semiconductors, r²SCAN+rVV10's wavenumbers (with anharmonicity for stretches of H, and otherwise harmonic) are a median 0.6% off, or 12 cm⁻¹, with 12 too high. 30 are within 6%, and the worst is 7% off. Of 23 differences of 20 cm⁻¹ or more between like bands, 23 have the right sign, and their median error is 30%. That passed our marks, which were a median of 2.5%, nine in ten within 6%, four signs in five, and differences to 50%."], "members": [{"member": "NEtMe", "r²SCAN+rVV10": 1380.0, "rev-vdW-DF2": 1344.0, "PBEsol": 1322.0}, {"member": "NEt₂", "r²SCAN+rVV10": 1379.0, "rev-vdW-DF2": 1345.0, "PBEsol": 1321.0}], "agreement": {"margin": 10.0, "all methods": {"on_each_member's_sign": {"agree": 2, "disagree": 0}, "on_each_pair's_order": {"agree": 0, "disagree": 0, "too_close_to_tell": 1}}, "rev-vdW-DF2 against r²SCAN+rVV10": {"on_each_member's_sign": {"agree": 2, "disagree": 0}, "on_each_pair's_order": {"agree": 0, "disagree": 0, "too_close_to_tell": 1}, "mean_difference": -35.0, "mean_absolute_difference_as_percent_of_the_mean_size": 2.5, "mean_absolute_difference_in_changes_between_members_as_percent_of_their_mean_size": null}, "PBEsol against r²SCAN+rVV10": {"on_each_member's_sign": {"agree": 2, "disagree": 0}, "on_each_pair's_order": {"agree": 0, "disagree": 0, "too_close_to_tell": 1}, "mean_difference": -58.0, "mean_absolute_difference_as_percent_of_the_mean_size": 4.2, "mean_absolute_difference_in_changes_between_members_as_percent_of_their_mean_size": null}}}]}